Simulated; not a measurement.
{"formula": "Cu6MgOF11", "space_group": "P1", "property": "magnetic ground state among collinear orders", "method": {"name": "r²SCAN+U (U = 3 eV on Cu)", "program": "dft", "known_error": "It can choose the wrong order, or give one to a crystal that really has none, and on three antiferromagnets of divalent Cu in our tests, r²SCAN with a U made the strongest coupling 1.3 to 1.9 times the measured one. Its competing phases and elements may have used any of our builds. Put on one zero, their energies agreed within 0.13 meV per atom in nine of ten, but about one magnetic run in fifty ended in another state."}, "notes": ["The moments are spins alone, and a site's is that within a sphere whose radius is about 0.4 of its atom's shortest bond.", "A label such as Cu1 counts that element's sites, in the structure's order.", "In our tests on five chlorides and bromides, the gap in r²SCAN with a U was up to 1.5 eV too narrow. We have tested no fluoride, whose gap may be several eV too narrow."], "caution": "Some of these results are doubtful; see the notes after them.", "structure": {"cell": {"a": 5.157, "b": 5.531, "c": 7.845, "alpha": 93.03, "beta": 85.19, "gamma": 79.3}, "sites": [["Cu", "1a", 0, 0, 0], ["Cu", "1a", 0.0492, 0.3976, 0.697], ["Cu", "1a", 0.0103, 0.6328, 0.2097], ["Cu", "1a", 0.3436, 0.0389, 0.2794], ["Cu", "1a", 0.5137, 0.517, 0.0079], ["Cu", "1a", 0.5897, 0.977, 0.7013], ["Mg", "1a", 0.5662, 0.5072, 0.5082], ["O", "1a", 0.273, 0.8012, 0.1104], ["F", "1a", 0.2064, 0.1011, 0.8065], ["F", "1a", 0.3165, 0.3039, 0.4473], ["F", "1a", 0.2518, 0.3202, 0.1275], ["F", "1a", 0.3514, 0.5442, 0.745], ["F", "1a", 0.3611, 0.8203, 0.4575], ["F", "1a", 0.8274, 0.6456, 0.9341], ["F", "1a", 0.8065, 0.2272, 0.5911], ["F", "1a", 0.7369, 0.467, 0.2714], ["F", "1a", 0.7862, 0.9575, 0.2208], ["F", "1a", 0.6986, 0.1968, 0.925], ["F", "1a", 0.849, 0.6746, 0.5876]], "relaxed_in": "r²SCAN+U (U = 3 eV on Cu)", "starting_structure": "a calculated one from the Materials Project"}, "values": {"magnetic_order": "antiferromagnetic", "kind_of_order_is_decided_in_this_method": true, "net_moment_μB_per_formula_unit": 0.0, "site_moments_μB": {"Cu1": [0.73, -0.73], "Cu2": [0.77, -0.77], "Cu3": [0.74, -0.74], "Cu4": [0.77, -0.77], "Cu5": [0.76, -0.76], "O": [0.28, -0.28], "F2": [0.04, -0.04], "F3": [0.04, -0.04], "F4": [0.04, -0.04], "F5": [0.06, -0.06], "F6": [0.05, -0.05], "F7": [0.05, -0.05], "F8": [0.04, -0.04], "F9": [0.11, -0.11], "F11": [0.05, -0.05]}, "list_of_orders": [{"order": "the ground state's order (spins opposed in none of the Cu1–Cu3 pairs at 2.68 Å, none of the Cu3–Cu5 pairs at 2.87 Å, all of the Cu1–Cu2 pairs at 3.35 Å, none of the Cu1–Cu5 pairs at 3.40 Å, all at 3.43 Å, none of the Cu2–Cu4 pairs at 3.79 Å and none of the Cu1–Cu5 pairs at 3.99 Å)", "energy_meV_per_magnetic_atom": -4.4}, {"order": "spins opposed in none of the Cu1–Cu3 pairs at 2.68 Å, all of the Cu3–Cu5 pairs at 2.87 Å, all of the Cu1–Cu2 pairs at 3.35 Å, all of the Cu1–Cu5 pairs at 3.40 Å, all at 3.43 Å, all of the Cu2–Cu4 pairs at 3.79 Å and all of the Cu1–Cu5 pairs at 3.99 Å", "energy_meV_per_magnetic_atom": -2.5}, {"order": "spins opposed in none of the Cu1–Cu3 pairs at 2.68 Å, none of the Cu3–Cu5 pairs at 2.87 Å, all of the Cu1–Cu2 pairs at 3.35 Å, none of the Cu1–Cu5 pairs at 3.40 Å, none at 3.43 Å, all of the Cu2–Cu4 pairs at 3.79 Å and none of the Cu1–Cu5 pairs at 3.99 Å", "energy_meV_per_magnetic_atom": -0.4}, {"order": "parallel spins", "energy_meV_per_magnetic_atom": 0}, {"order": "spins opposed in all of the Cu1–Cu3 pairs at 2.68 Å, none of the Cu3–Cu5 pairs at 2.87 Å, none of the Cu1–Cu2 pairs at 3.35 Å, all of the Cu1–Cu5 pairs at 3.40 Å, all at 3.43 Å, none of the Cu2–Cu4 pairs at 3.79 Å and all of the Cu1–Cu5 pairs at 3.99 Å", "energy_meV_per_magnetic_atom": 0.8}]}, "ground_state": {"method": "r²SCAN+U", "program": "dft", "energy_above_hull_meV_per_atom": 81}, "notes_on_the_results": {"notes": ["By their coarse meshes of k-points, the list's energies can be several meV off.", "The crystal's relaxation moved far from the starting structure.", "Spins are parallel out to 3.26 Å, and opposed in all of the Cu1–Cu2 pairs at 3.35 Å and in none of the Cu1–Cu5 pairs at 3.40 Å.", "This is the lowest state found from 59 collinear starts. The list's distances and energies, per magnetic atom, are from rougher runs with fewer k-points, on one structure close to the final one. With the two compared states relaxed and with the full k-points, this state lies 3.0 meV per magnetic atom below parallel spins. The list leaves out further states, from −0.2 up. The atoms that count as magnetic here are 5/6 of the Cu.", "The electrons with a U may settle in several states, and this is the lowest that a search found in this cell."]}}